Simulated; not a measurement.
{"formula": "LiLaSn2", "space_group": "Cmcm", "property": "phonon-limited electrical resistivity", "method": {"name": "Harmonic phonons and their coupling to the electrons by linear response in PBEsol, with spin–orbit coupling, and then the Boltzmann equation, whose result our own script scales to the converged plasma energy", "program": "dft", "known_error": "In our tests on 16 heavy metals it gave 0.6 to 1.3 times the measured resistivities, and typically 0.85 times."}, "notes": ["The mesh of phonons stands for a supercell 12 Å wide. The electrons' smearing of 0.4 eV, with which the phonons were calculated, can hide a weak charge-density wave. For the sums over the Fermi surface, the phonons and their coupling were interpolated onto a much denser mesh.", "The resistivity that is given without an axis is the inverse of the conductivity's mean over directions, the mean free path is a mean too, and the plasma energy a root mean square.", "In our tests on 19 superconductors, which were without spin–orbit coupling, λ in PBEsol missed the value inferred from experiment by a factor of 1.4 on average.", "It's in PBEsol since we don't run r²SCAN's linear response with spin–orbit coupling."], "caution": "Some of these results are doubtful; see the notes after them.", "values": {"resistivity_300K_microohm_cm": 50, "resistivity_by_axis_300K_microohm_cm": {"a": 38, "b": 140, "c": 37}, "resistivity_rise_300K_percent_per_K": 0.35, "resistivity_77K_microohm_cm": 11, "resistivity_of_8nm_wire_along_best_of_three_axes_300K_microohm_cm": 67, "current_weighted_mean_free_path_300K_nm": 7.2, "drude_lifetime_300K_fs": 12, "electronic_thermal_conductivity_by_wiedemann_franz_300K_W_per_m_K": 15, "plasma_energy_eV": 2.9, "plasma_energy_by_axis_eV": {"a": 3.4, "b": 1.7, "c": 3.4}, "root_mean_square_fermi_speed_1e6_m_per_s": 0.52, "states_of_both_spins_at_fermi_level_per_eV_per_atom": 0.29, "electron_phonon_coupling_lambda": 0.38, "transport_electron_phonon_coupling": 0.37, "phonon_energy_below_which_half_of_the_transport_coupling_lies_meV": 9.0, "phonon_energy_below_which_half_of_the_resistivity_at_77K_lies_meV": 8.4}, "structure": {"cell": {"a": 4.615, "b": 19.304, "c": 4.542}, "sites": [["Li", "4c", 0, 0.1758, 0.25], ["La", "4c", 0, 0.3935, 0.25], ["Sn", "4c", 0, 0.0435, 0.25], ["Sn", "4c", 0, 0.7495, 0.25]], "relaxed_in": "r²SCAN", "starting_structure": "a calculated one from the Materials Project"}, "ground_state": {"method": "r²SCAN", "program": "dft", "energy_above_hull_meV_per_atom": 0, "magnetic_order": "none"}, "notes_on_the_results": {"notes": ["A separate calculation in r²SCAN, without spin–orbit coupling, found an imaginary harmonic phonon, of 3.4i meV. So the crystal may distort, or its softest phonons may depend much on the method or the meshes, and these values may be well off.", "The values aren't for the structure given, but for the one to which it relaxes again in PBEsol without spin–orbit coupling, where its volume is 3.9% smaller.", "In μΩ cm, the resistivity is 1207 times the transport coupling, λ_tr, over the square of the plasma energy in eV, times 0.98 for how fully 300 K excites the phonons, and times 0.94 for the rest: the current favours the states that scatter least, and the bands change within kT of the Fermi level. The rise with temperature and the value at 77 K are by Ziman's formula, which at 77 K lay 10 to 80% above the full Boltzmann equation in our tests.", "The wire is a square one along c, the best of three directions at right angles, whose walls scatter every electron diffusely. Wires in other directions may differ: in our two tests on cubic metals, they gave up to 7% more in NiAl, and about twice as much in ReO₃.", "The mean free path isn't scaled to the converged plasma energy, and its convergence with the mesh for the Fermi surface wasn't checked. With an eighth of the points on the mesh for the Fermi surface, the resistivity comes out 3% lower, and changes by up to 4% along single directions, and the wire's differs by 1%. The density of states on the mesh for the Fermi surface is 3% above the converged one, so λ is probably about as much too high. The figure that is given for the states at the Fermi level is the converged one, and not the mesh's. The phonons' own mesh wasn't refined. The phonons were calculated directly at none of the wavevectors that would double the primitive cell, so an instability there could be missed."]}, "run_times": {"this_property": ["PBEsol single point, 2 runs (8 atoms): 5 s (48 k-points) and 14 s (512 k-points) on 4 vCPUs (AMD EPYC).", "PBEsol relaxation (8 atoms, 196 k-points, 6 steps): 20 s on 4 vCPUs (AMD EPYC).", "PBEsol+SOC DFPT electron–phonon coupling with its ground state, Boltzmann resistivity and Eliashberg equations (8 atoms, 243 k-points, 9-point q-mesh, 4,608-point fine k- and q-mesh): 62 min on 60 vCPUs (Intel Xeon).", "Together these used 62 vCPU-hours."]}}